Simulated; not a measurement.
{"formula": "CsNaTiO3", "space_group": "Cmcm", "property": "point defect", "of": {"defect": "Ti vacancy"}, "method": {"name": "r²SCAN supercell at one k-point, searched from several starting structures in PBEsol, corrected for its size, and set against HSE06's band edges", "program": "VASP 6.6.1, with our DFT code for the band edges and the permittivity, and pydefect 0.10.1 for the correction"}, "notes": ["Charges from +4 to −4 were calculated, in a supercell of 72 atoms whose images lie 11.2 Å apart. There, at one mean-value k-point, away from Γ, VASP relaxed 73 defect structures with PBEsol, and then, with r²SCAN, the best at each charge that the defect held. A relaxation stops, often at its first step in the second functional, once it is predicted to gain under 4 meV more in the first or 8 meV in the second, and that gain is counted. One that runs out of steps may have up to 50 meV left. The size correction (after Kumagai and Oba) uses a static permittivity of 7.4 to 16.1 by axis.", "Only the nearest neighbours are listed, so longer bonds may be left out.", "The remaining notes are on the crystal's structure and ground state.", "In a wide-gap oxide of Ti, V, Nb, Ta, Mo or W, the gap in r²SCAN is typically 0 to 15% below the measured edge of absorption, by our tests."], "caution": "Some of these results are doubtful; see the notes after them.", "structure": {"cell": {"a": 6.007, "b": 11.207, "c": 5.627}, "sites": [["Cs", "4c", 0, 0.2317, 0.25], ["Na", "4c", 0, 0.9265, 0.25], ["Ti", "4c", 0, 0.5484, 0.25], ["O", "4c", 0, 0.7045, 0.25], ["O", "8e", 0.2885, 0, 0]], "relaxed_in": "r²SCAN", "starting_structure": "a calculated one from the Materials Project"}, "values": {"stable_charges": null, "transition_levels": null, "formation_energy_with_fermi_level_at_valence_band_top_eV": null, "formation_energy_with_fermi_level_in_mid_gap_eV": null}, "ground_state": {"method": "r²SCAN", "program": "our DFT code", "energy_above_hull_meV_per_atom": 0, "magnetic_order": "none"}, "notes_on_the_results": {"notes": ["The band edges are HSE06's, by our DFT code, 5.2 eV apart. Aligned by the mean electrostatic potential, HSE06's valence-band top lies 0.71 eV below r²SCAN's, and its conduction-band bottom 0.53 eV above r²SCAN's, whose gap is 3.92 eV with the supercell's settings. Unless it is said below, a deep level stays put while those edges move, so its depth changes by that edge's shift.", "The defect's levels aren't settled, since at a charge of +3, +2 and +1 a run didn't finish or didn't settle.", "The study goes on without counting those runs of the defect, so none of the numbers below is settled. That leaves no calculated state at a charge of +2, though one there may be stable. It may lie far lower, so any formation energy below may be far too high, and any charge beyond those that were calculated is a guess. As the Fermi level rises through the gap, the defect's charge goes from +3 to +1, then 0, then −1, then −2, then −3, then −4. (+3/+1) isn't settled: at a charge of +2, a state that holds its electron may be missing. Whatever that state's energy, the charges +3 and +1 cross 0.23 eV above the valence-band top and 4.94 eV below the conduction-band bottom. The charge of +1 may not be stable at all, since the state at a charge of +2 may lie lower. (+1/0) lies 1.18 eV above the valence-band top and 3.98 eV below the conduction-band bottom. (0/−1) lies 2.30 eV above the valence-band top and 2.87 eV below the conduction-band bottom. (−1/−2) lies 2.81 eV above the valence-band top and 2.35 eV below the conduction-band bottom. (−2/−3) lies 3.22 eV above the valence-band top and 1.94 eV below the conduction-band bottom. (−3/−4) lies 4.12 eV above the valence-band top and 1.04 eV below the conduction-band bottom.", "At a charge of −4, its 5 nearest O (at first 1.75 to 1.97 Å away) move by 0.4 to 0.7 Å outwards. At a charge of −3, with one unpaired electron and 86% of the atoms' spin on one O, its 5 nearest O (at first 1.75 to 1.97 Å away) move by 0.3 to 0.7 Å outwards. At a charge of −2, one O atom nearby moves 2.4 Å, into the empty site, and then has 1 O at 1.49 Å. At a charge of −1, with one unpaired electron and 81% of the atoms' spin on two O, one O atom nearby moves 2.3 Å, into the empty site, and then has 1 O at 1.35 Å. At a charge of 0, one O atom nearby moves 1.9 Å, into the empty site, and then has 2 O at 1.50 Å.", "Formation energy, not settled: 3.60 eV with the Fermi level in mid-gap (2.24 eV at the valence-band top and −4.32 eV at the conduction-band bottom), under the conditions of growth that favour the defect most, with a chemical potential, counted from the element at 0 K, of −9.01 eV for Ti, in equilibrium with O₂ gas at 1000 K and 1 bar, solid Cs₆Ti₂O₇ from the Materials Project and solid Na₄TiO₄ from the Materials Project. Under the conditions that favour it least, it costs 8.45 eV more. Where the energy is below zero, the defect would form until it had moved the Fermi level.", "At a charge of −2 the defect can capture a hole from the valence-band top, which frees 2.81 eV. Its luminescence isn't settled, since its levels aren't, so these numbers are only for information. The atoms then move, by 3.2 amu^½ Å in mass-weighted distance, and give 0.93 eV to phonons, so the emission peaks at 1.88 eV. Of that relaxation, 0.37 eV is the correction for the cell's size, mostly for the ions' polarisation beyond it. The motion and its forces are only those within the cell. By the forces that set off that motion, the phonons' mean energy is 55 meV, and so the Huang–Rhys factor is 17. That makes the band 0.53 eV wide at half its height in the cold, and 0.60 eV at 300 K. The two states' parabolas cross 0.95 eV up, which is the classical barrier to capture without light. Any error in HSE06's gap passes into these energies.", "At a charge of +3 and +1 at least one starting structure didn't settle, or rearranged the whole cell, and is left out. At a charge of −2 or above, the vacancy's holes can bond the anions around it in many ways. So further starting structures brought those anions together, or moved one towards the empty site. The most promising new structures, if any, were also relaxed in r²SCAN, and count where it finds them clearly lower. A still lower one isn't ruled out."], "on_the_method": {"known_error": "This sort of defect wasn't checked systematically, but donors' levels deeper than 0.1 eV were 0.4 eV from measured ones on average, and anion vacancies' 0.6 eV; formation energies were 0.5 eV off for Schottky and Frenkel pairs, nearly all in halides, and a like calculation of neutral oxygen vacancies was 0.8 eV off."}}, "run_times": {"this_property": ["Our DFT code, r²SCAN single point (12 atoms, 48 k-points): 11 s on 4 vCPUs (Intel Xeon).", "Our DFT code, HSE06 single point with band energies, 2 runs (12 atoms, 36 k-points, bands at 1 k-point): 20 s each on 16 vCPUs (AMD EPYC).", "Our DFT code, r²SCAN single point with band energies (12 atoms, 90 k-points, bands at 4 k-points): 15 s on 4 vCPUs (Intel Xeon).", "Our DFT code, r²SCAN DFPT Γ-point phonons, permittivity and Born charges with their ground state (12 atoms, 48 k-points, further k-points of its own for the field's response): 19 s on 16 vCPUs (AMD EPYC).", "pydefect, finite-size charge corrections, 70 runs: 1 to 3 s each on 4 vCPUs, summing to 2.6 min.", "Its runs, timed or not, include those on the perfect crystal, and any on an element, but not those behind its hull of competing phases."]}}